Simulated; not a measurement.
{"formula": "Sr3Au2Sn2", "space_group": "C2/m", "property": "band gap", "method": {"name": "HSE06, without phonons or spin–orbit coupling", "program": "dft", "known_error": "In our tests HSE06 closed several narrow gaps, of up to 0.3 eV, and an optical one of 0.75 eV. A zero can also be false where the real crystal has a lower symmetry."}, "values": {"band_gap_eV": 0.0, "band_gap_with_spin_orbit_eV": null}, "structure": {"cell": {"a": 11.925, "b": 4.752, "c": 8.067, "beta": 109.24}, "sites": [["Sr", "2a", 0, 0, 0], ["Sr", "4i", 0.1779, 0, 0.6546], ["Au", "4i", 0.3153, 0, 0.0714], ["Sn", "4i", 0.4636, 0, 0.6552]], "relaxed_in": "r²SCAN", "starting_structure": "a calculated one from the Alexandria database"}, "ground_state": {"method": "r²SCAN", "program": "dft", "energy_above_hull_meV_per_atom": 33, "band_gap_eV": 0.0, "band_gap_with_spin_orbit_eV": 0.0, "magnetic_order": "none"}, "notes_on_the_results": {"notes": ["HSE06 with spin–orbit coupling wasn't run, since so plain a metal would have no gap with it either."]}, "run_times": {"this_property": ["HSE06 single point with band energies (7 atoms, 72 k-points, bands at 7 k-points): 19 s on 16 vCPUs (AMD EPYC)."]}}